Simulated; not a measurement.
{"formula": "Ba2OsO5", "space_group": "Pnma", "property": "Bader charges", "method": {"name": "r²SCAN, with Bader's analysis of the density", "program": "our DFT code", "known_error": "In our tests on over 100 crystals, our DFT code's and VASP's mean charges of an element differed by 0.01 e in the median, and by about 0.3 e at most, in perchlorates, where our DFT code's match a calculation with all the electrons."}, "notes": ["Sites are numbered by element in the order of the structure's list, and are given only where an element's atoms differ by 0.05 e or more.", "A Bader charge is not an oxidation state: in a salt it's usually smaller, and in an alloy it also counts how the atoms share the space.", "Our own script averages the atoms' charges, and gives any maximum of the density on a bond between two like atoms of a non-metal or metalloid to those atoms.", "The values leave out spin–orbit coupling.", "The remaining notes are on the crystal's structure and ground state.", "The magnetic orders were compared without spin–orbit coupling, which is strong on Os, and can change which is lowest.", "r²SCAN can choose the wrong magnetic order, or give one to a crystal that really has none."], "caution": "The crystal's structure or ground state is in some doubt; see the notes after the results.", "values": {"mean_charges_e": {"Ba": 1.61, "Os": 2.5, "O": -1.14}, "charges_of_unlike_sites_e": {"O1": -1.16, "O2": -1.25, "O3": -1.13, "O4": -1.09}, "mean_basin_volumes_Å3": {"Ba": 22.5, "Os": 9.9, "O": 13.1}}, "structure": {"cell": {"a": 7.374, "b": 5.618, "c": 11.616}, "sites": [["Ba", "4c", 0.0102, 0.25, 0.2169], ["Ba", "4c", 0.3418, 0.25, 0.9189], ["Os", "4c", 0.3353, 0.25, 0.5633], ["O", "4a", 0, 0, 0], ["O", "4c", 0.2083, 0.25, 0.4128], ["O", "4c", 0.4798, 0.25, 0.6977], ["O", "8d", 0.1867, 0.0092, 0.6169]], "relaxed_in": "r²SCAN", "starting_structure": "a calculated one from the Alexandria database"}, "ground_state": {"method": "r²SCAN", "program": "our DFT code", "energy_above_hull_meV_per_atom": 0, "magnetic_order": "antiferromagnetic"}, "notes_on_the_results": {"notes": ["The remaining notes are on the crystal's structure and ground state.", "In its magnetic order, a distortion strains the crystal by up to 0.2% and shifts atoms by up to 0.05 Å, which is averaged out in the structure that is given.", "Without a U, the gap in r²SCAN of a compound with moments on an open d shell can be several times too narrow."]}, "run_times": {"this_property": ["Our DFT code, r²SCAN single point with Bader charges (64 atoms, 108 k-points, spin-polarised): 5.6 min on 16 vCPUs (Intel Xeon)."]}}